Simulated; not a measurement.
{"material": "amorphous Nb₀.₆Ti₀.₄O₂.₃ on 4H-SiC", "family": "amorphous insulators on GaN and silicon carbide", "design": {"channel": "4H-SiC", "host": "Nb", "guest": "Ti", "share": 0.4, "nitrogen": 0}, "what": "one periodic stack of amorphous Nb₀.₆Ti₀.₄O₂.₃ and 4H-SiC(0001), with two interfaces", "formula": "Nb18Ti12C120H24O81Si120", "method": "Quenched from the melt with the learned potential PET-MAD, and partly relaxed in r²SCAN with the channel's inner planes held. The barriers use this stack's line-up, HSE06 edges for the channel, and dielectric-dependent PBE0 edges for the vibrating glass. The channel is two mirrored halves, whose backs are capped with hydrogen and face each other across a gap.", "check_against_measurements": {"summary": "Barriers for holes were compared with 18 photoemission values from three groups, mostly of simple oxides on GaN. A change of insulator within one group's values was 0.63 eV off, against 1.03 eV for predicting no change, but among the metal oxides alone it was hardly better than predicting no change. Barriers for electrons failed the same check (1.6 eV off, no better than no change), and oxynitrides, the interface's own dipole and the other properties are unchecked.", "properties": {"barrier for holes": {"bar": "missed, with an error in a change of 0.63 eV, where 0.5 was allowed and predicting no change gives 1.03", "least_change_taken_as_resolved": "0.65 eV"}}, "failed": {"barrier for electrons": "an error in a change of 1.63 eV, against a bar of 0.50 and 1.60 for predicting no change"}}, "known_limit": "Against 12 measured cases on GaN and SiC, ten of this method's conduction edges were within about 0.8 eV, as often high as low. MgO's was about 3 eV too low, and that of an oxide of Al and Ti 1.5 eV too high. So a change in the barrier for electrons between insulators was no better than predicting none.", "caveats": ["By our own rule, a cell is partly crystallised if its cations' strongest Bragg peak is over half a perfect crystal's. Glassy ones have 0.15 to 0.4 of it, and some lie between.", "The hybrid's gaps of these glasses can miss those of real films by about 2 eV either way. Silica's is 9.9 eV against a measured 8.9 (Afanas'ev and Stesmans, 2000), and MgO's barriers on GaN are 2.3 eV for holes and 0.1 for electrons, against a measured 1.2 and 2.8 (Supardan and colleagues, 2019)."], "quench_ps": 14.1, "partly_crystallised": false, "strongest_bragg_peak_of_the_cations": 0.417, "barriers_ev": {"electrons": -0.419, "holes": 2.153}, "r2scan_gap_at_one_k_point_ev": 1.753, "largest_force_left_ev_angstrom": 0.125, "structure_from_learned_potential": {"lattice_angstrom": [[9.228, 5.328, 0.0], [-9.228, 5.328, 0.0], [0.0, 0.0, 49.127]], "sites_fractional": [["Si", 0.9997, 0.5002, 0.557], ["Si", 0.1643, 0.8347, 0.5567], ["Si", 0.0008, 0.0058, 0.5584], ["Si", 0.1648, 0.3366, 0.5587], ["Si", 0.3317, 0.6667, 0.5574], ["Si", 0.3325, 0.1672, 0.5578], ["Si", 0.4991, 0.5007, 0.559], ["Si", 0.6683, 0.836, 0.5605], ["Si", 0.4934, 0.9966, 0.5582], ["Si", 0.6662, 0.334, 0.5578], ["Si", 0.8376, 0.6711, 0.5573], ["Si", 0.8331, 0.1725, 0.5593], ["C", 0.1653, 0.6677, 0.5447], ["C", 0.3312, 0.0007, 0.5443], ["C", 0.168, 0.1711, 0.5455], ["C", 0.333, 0.5004, 0.5453], ["C", 0.5008, 0.8333, 0.5461], ["C", 0.4999, 0.3344, 0.5457], ["C", 0.6672, 0.6687, 0.5465], ["C", 0.832, 0.0035, 0.5464], ["C", 0.6635, 0.1653, 0.546], ["C", 0.8329, 0.5009, 0.5449], ["C", 0.0003, 0.8387, 0.5445], ["C", 0.9991, 0.3343, 0.5446], ["Si", 0.1664, 0.6666, 0.5064], ["Si", 0.333, 0.0002, 0.5064], ["Si", 0.1668, 0.1675, 0.5069], ["Si", 0.3331, 0.4997, 0.5069], ["Si", 0.5007, 0.8334, 0.5071], ["Si", 0.4999, 0.3335, 0.5069], ["Si", 0.6665, 0.6674, 0.5073], ["Si", 0.8327, 0.0005, 0.5074], ["Si", 0.6662, 0.1662, 0.5071], ["Si", 0.8332, 0.5, 0.5065], ["Si", 0.0001, 0.8347, 0.5064], ["Si", 0.9998, 0.3331, 0.5066], ["C", 0.1667, 0.5, 0.4939], ["C", 0.3333, 0.8333, 0.4939], ["C", 0.1667, 1.0, 0.4939], ["C", 0.3333, 0.3333, 0.4939], ["C", 0.5, 0.6667, 0.4939], ["C", 0.5, 0.1667, 0.4939], ["C", 0.6667, 0.5, 0.4939], ["C", 0.8333, 0.8333, 0.4939], ["C", 0.6667, 1.0, 0.4939], ["C", 0.8333, 0.3333, 0.4939], ["C", 0.0, 0.6667, 0.4939], ["C", 0.0, 0.1667, 0.4939], ["Si", 0.1667, 0.5, 0.4553], ["Si", 0.3333, 0.8333, 0.4553], ["Si", 0.1667, 1.0, 0.4553], ["Si", 0.3333, 0.3333, 0.4553], ["Si", 0.5, 0.6667, 0.4553], ["Si", 0.5, 0.1667, 0.4553], ["Si", 0.6667, 0.5, 0.4553], ["Si", 0.8333, 0.8333, 0.4553], ["Si", 0.6667, 1.0, 0.4553], ["Si", 0.8333, 0.3333, 0.4553], ["Si", 0.0, 0.6667, 0.4553], ["Si", 0.0, 0.1667, 0.4553], ["C", 0.1667, 0.6667, 0.4425], ["C", 0.3333, 0.0, 0.4425], ["C", 0.1667, 0.1667, 0.4425], ["C", 0.3333, 0.5, 0.4425], ["C", 0.5, 0.8333, 0.4425], ["C", 0.5, 0.3333, 0.4425], ["C", 0.6667, 0.6667, 0.4425], ["C", 0.8333, 0.0, 0.4425], ["C", 0.6667, 0.1667, 0.4425], ["C", 0.8333, 0.5, 0.4425], ["C", 0.0, 0.8333, 0.4425], ["C", 0.0, 0.3333, 0.4425], ["Si", 0.1667, 0.6667, 0.4041], ["Si", 0.3333, 0.0, 0.4041], ["Si", 0.1667, 0.1667, 0.4041], ["Si", 0.3333, 0.5, 0.4041], ["Si", 0.5, 0.8333, 0.4041], ["Si", 0.5, 0.3333, 0.4041], ["Si", 0.6667, 0.6667, 0.4041], ["Si", 0.8333, 0.0, 0.4041], ["Si", 0.6667, 0.1667, 0.4041], ["Si", 0.8333, 0.5, 0.4041], ["Si", 0.0, 0.8333, 0.4041], ["Si", 0.0, 0.3333, 0.4041], ["C", 1.0, 0.5, 0.3914], ["C", 0.1667, 0.8333, 0.3914], ["C", 0.0, 0.0, 0.3914], ["C", 0.1667, 0.3333, 0.3914], ["C", 0.3333, 0.6667, 0.3914], ["C", 0.3333, 0.1667, 0.3914], ["C", 0.5, 0.5, 0.3914], ["C", 0.6667, 0.8333, 0.3914], ["C", 0.5, 1.0, 0.3914], ["C", 0.6667, 0.3333, 0.3914], ["C", 0.8333, 0.6667, 0.3914], ["C", 0.8333, 0.1667, 0.3914], ["Si", 1.0, 0.5, 0.3528], ["Si", 0.1667, 0.8333, 0.3528], ["Si", 0.0, 0.0, 0.3528], ["Si", 0.1667, 0.3333, 0.3528], ["Si", 0.3333, 0.6667, 0.3528], ["Si", 0.3333, 0.1667, 0.3528], ["Si", 0.5, 0.5, 0.3528], ["Si", 0.6667, 0.8333, 0.3528], ["Si", 0.5, 1.0, 0.3528], ["Si", 0.6667, 0.3333, 0.3528], ["Si", 0.8333, 0.6667, 0.3528], ["Si", 0.8333, 0.1667, 0.3528], ["C", 0.1667, 0.6667, 0.34], ["C", 0.3333, 0.0, 0.34], ["C", 0.1667, 0.1667, 0.34], ["C", 0.3333, 0.5, 0.34], ["C", 0.5, 0.8333, 0.34], ["C", 0.5, 0.3333, 0.34], ["C", 0.6667, 0.6667, 0.34], ["C", 0.8333, 0.0, 0.34], ["C", 0.6667, 0.1667, 0.34], ["C", 0.8333, 0.5, 0.34], ["C", 0.0, 0.8333, 0.34], ["C", 0.0, 0.3333, 0.34], ["H", 0.1667, 0.6667, 0.3182], ["H", 0.3333, 0.0, 0.3182], ["H", 0.1667, 0.1667, 0.3182], ["H", 0.3333, 0.5, 0.3182], ["H", 0.5, 0.8333, 0.3182], ["H", 0.5, 0.3333, 0.3182], ["H", 0.6667, 0.6667, 0.3182], ["H", 0.8333, 0.0, 0.3182], ["H", 0.6667, 0.1667, 0.3182], ["H", 0.8333, 0.5, 0.3182], ["H", 0.0, 0.8333, 0.3182], ["H", 0.0, 0.3333, 0.3182], ["Si", 0.004, 0.5058, 0.9995], ["Si", 0.1633, 0.8343, 1.0], ["Si", 0.0024, 0.0039, 0.0006], ["Si", 0.1665, 0.3332, 0.9994], ["Si", 0.3324, 0.6715, 0.0001], ["Si", 0.3345, 0.1715, 0.9999], ["Si", 0.5033, 0.5021, 0.0003], ["Si", 0.6636, 0.8325, 0.0003], ["Si", 0.5038, 0.0021, 0.9995], ["Si", 0.6663, 0.3328, 0.0002], ["Si", 0.8333, 0.6725, 0.9999], ["Si", 0.833, 0.1705, 0.0002], ["C", 0.1671, 0.6706, 0.0134], ["C", 0.3338, 0.0018, 0.0113], ["C", 0.1678, 0.169, 0.0134], ["C", 0.334, 0.5027, 0.0116], ["C", 0.4995, 0.835, 0.0132], ["C", 0.5012, 0.335, 0.0132], ["C", 0.6671, 0.6687, 0.0135], ["C", 0.8329, 0.0017, 0.012], ["C", 0.6668, 0.1683, 0.0135], ["C", 0.8339, 0.503, 0.0115], ["C", 0.9999, 0.8361, 0.0133], ["C", 0.0013, 0.3368, 0.0122], ["Si", 0.1668, 0.6674, 0.0514], ["Si", 0.3334, 0.0002, 0.0506], ["Si", 0.167, 0.1671, 0.0514], ["Si", 0.3334, 0.5005, 0.0507], ["Si", 0.4998, 0.8336, 0.0513], ["Si", 0.5002, 0.3335, 0.0513], ["Si", 0.6667, 0.6669, 0.0514], ["Si", 0.8332, 0.0002, 0.0509], ["Si", 0.6665, 0.1668, 0.0514], ["Si", 0.8334, 0.5005, 0.0507], ["Si", 0.0, 0.8337, 0.0514], ["Si", 0.0003, 0.3341, 0.0509], ["C", 0.1667, 0.5, 0.064], ["C", 0.3333, 0.8333, 0.064], ["C", 0.1667, 1.0, 0.064], ["C", 0.3333, 0.3333, 0.064], ["C", 0.5, 0.6667, 0.064], ["C", 0.5, 0.1667, 0.064], ["C", 0.6667, 0.5, 0.064], ["C", 0.8333, 0.8333, 0.064], ["C", 0.6667, 1.0, 0.064], ["C", 0.8333, 0.3333, 0.064], ["C", 0.0, 0.6667, 0.064], ["C", 0.0, 0.1667, 0.064], ["Si", 0.1667, 0.5, 0.1025], ["Si", 0.3333, 0.8333, 0.1025], ["Si", 0.1667, 1.0, 0.1025], ["Si", 0.3333, 0.3333, 0.1025], ["Si", 0.5, 0.6667, 0.1025], ["Si", 0.5, 0.1667, 0.1025], ["Si", 0.6667, 0.5, 0.1025], ["Si", 0.8333, 0.8333, 0.1025], ["Si", 0.6667, 1.0, 0.1025], ["Si", 0.8333, 0.3333, 0.1025], ["Si", 0.0, 0.6667, 0.1025], ["Si", 0.0, 0.1667, 0.1025], ["C", 0.1667, 0.6667, 0.1153], ["C", 0.3333, 0.0, 0.1153], ["C", 0.1667, 0.1667, 0.1153], ["C", 0.3333, 0.5, 0.1153], ["C", 0.5, 0.8333, 0.1153], ["C", 0.5, 0.3333, 0.1153], ["C", 0.6667, 0.6667, 0.1153], ["C", 0.8333, 0.0, 0.1153], ["C", 0.6667, 0.1667, 0.1153], ["C", 0.8333, 0.5, 0.1153], ["C", 0.0, 0.8333, 0.1153], ["C", 0.0, 0.3333, 0.1153], ["Si", 0.1667, 0.6667, 0.1538], ["Si", 0.3333, 0.0, 0.1538], ["Si", 0.1667, 0.1667, 0.1538], ["Si", 0.3333, 0.5, 0.1538], ["Si", 0.5, 0.8333, 0.1538], ["Si", 0.5, 0.3333, 0.1538], ["Si", 0.6667, 0.6667, 0.1538], ["Si", 0.8333, 0.0, 0.1538], ["Si", 0.6667, 0.1667, 0.1538], ["Si", 0.8333, 0.5, 0.1538], ["Si", 0.0, 0.8333, 0.1538], ["Si", 0.0, 0.3333, 0.1538], ["C", 1.0, 0.5, 0.1665], ["C", 0.1667, 0.8333, 0.1665], ["C", 0.0, 0.0, 0.1665], ["C", 0.1667, 0.3333, 0.1665], ["C", 0.3333, 0.6667, 0.1665], ["C", 0.3333, 0.1667, 0.1665], ["C", 0.5, 0.5, 0.1665], ["C", 0.6667, 0.8333, 0.1665], ["C", 0.5, 1.0, 0.1665], ["C", 0.6667, 0.3333, 0.1665], ["C", 0.8333, 0.6667, 0.1665], ["C", 0.8333, 0.1667, 0.1665], ["Si", 1.0, 0.5, 0.205], ["Si", 0.1667, 0.8333, 0.205], ["Si", 0.0, 0.0, 0.205], ["Si", 0.1667, 0.3333, 0.205], ["Si", 0.3333, 0.6667, 0.205], ["Si", 0.3333, 0.1667, 0.205], ["Si", 0.5, 0.5, 0.205], ["Si", 0.6667, 0.8333, 0.205], ["Si", 0.5, 1.0, 0.205], ["Si", 0.6667, 0.3333, 0.205], ["Si", 0.8333, 0.6667, 0.205], ["Si", 0.8333, 0.1667, 0.205], ["C", 0.1667, 0.6667, 0.2178], ["C", 0.3333, 0.0, 0.2178], ["C", 0.1667, 0.1667, 0.2178], ["C", 0.3333, 0.5, 0.2178], ["C", 0.5, 0.8333, 0.2178], ["C", 0.5, 0.3333, 0.2178], ["C", 0.6667, 0.6667, 0.2178], ["C", 0.8333, 0.0, 0.2178], ["C", 0.6667, 0.1667, 0.2178], ["C", 0.8333, 0.5, 0.2178], ["C", 0.0, 0.8333, 0.2178], ["C", 0.0, 0.3333, 0.2178], ["H", 0.1667, 0.6667, 0.2396], ["H", 0.3333, 0.0, 0.2396], ["H", 0.1667, 0.1667, 0.2396], ["H", 0.3333, 0.5, 0.2396], ["H", 0.5, 0.8333, 0.2396], ["H", 0.5, 0.3333, 0.2396], ["H", 0.6667, 0.6667, 0.2396], ["H", 0.8333, 0.0, 0.2396], ["H", 0.6667, 0.1667, 0.2396], ["H", 0.8333, 0.5, 0.2396], ["H", 0.0, 0.8333, 0.2396], ["H", 0.0, 0.3333, 0.2396], ["O", 0.9167, 0.9754, 0.8274], ["O", 0.586, 0.7402, 0.8059], ["O", 0.5851, 0.8921, 0.6536], ["O", 0.1104, 0.9104, 0.8609], ["Ti", 0.6545, 0.6722, 0.9403], ["O", 0.8247, 0.8113, 0.9213], ["Nb", 0.181, 0.5397, 0.6182], ["Ti", 0.4456, 0.209, 0.7134], ["O", 0.6742, 0.8402, 0.5941], ["O", 0.1625, 0.8383, 0.5901], ["O", 0.9617, 0.3727, 0.7484], ["Nb", 0.8234, 0.3583, 0.6172], ["O", 0.3091, 0.5163, 0.6403], ["O", 0.0077, 0.0249, 0.5914], ["O", 0.5619, 0.5919, 0.8616], ["O", 0.4669, 0.0782, 0.6415], ["Nb", 0.5989, 0.0593, 0.6677], ["O", 0.807, 0.5382, 0.8827], ["O", 0.6961, 0.5563, 0.8134], ["Ti", 0.719, 0.8552, 0.6309], ["O", 0.018, 0.0094, 0.9672], ["Nb", 0.9927, 0.8535, 0.9391], ["O", 0.4101, 0.3555, 0.7033], ["O", 0.4908, 0.3353, 0.8601], ["O", 0.8587, 0.7765, 0.7847], ["O", 0.3201, 0.4941, 0.8297], ["Nb", 0.5083, 0.335, 0.9392], ["O", 0.0497, 0.2019, 0.9152], ["O", 0.8556, 0.0489, 0.637], ["O", 0.8234, 0.1776, 0.9672], ["Nb", 0.702, 0.1765, 0.9377], ["O", 0.3271, 0.6908, 0.9668], ["O", 0.2687, 0.1026, 0.6875], ["O", 0.8348, 0.698, 0.9668], ["Ti", 0.0884, 0.3802, 0.7722], ["O", 0.8807, 0.8097, 0.6368], ["O", 0.2669, 0.5529, 0.7772], ["O", 0.4322, 0.3452, 0.6487], ["O", 0.1414, 0.8227, 0.9662], ["Nb", 0.9375, 0.2906, 0.676], ["O", 0.0008, 0.4968, 0.5908], ["O", 0.3399, 0.3043, 0.9216], ["O", 0.3392, 0.1908, 0.9666], ["O", 0.6105, 0.662, 0.6423], ["O", 0.6437, 0.3205, 0.7191], ["Nb", 0.1145, 0.0485, 0.8372], ["Nb", 0.8333, 0.5661, 0.7815], ["O", 0.8448, 0.7222, 0.8496], ["Nb", 0.33, 0.0111, 0.6144], ["O", 0.3663, 0.1675, 0.7475], ["Nb", 0.043, 0.3505, 0.8979], ["Ti", 0.5004, 0.8394, 0.9406], ["O", 0.9844, 0.5843, 0.8027], ["O", 0.782, 0.1224, 0.6893], ["O", 0.5239, 0.5025, 0.9672], ["O", 0.1645, 0.3158, 0.9665], ["Ti", 0.1737, 0.1903, 0.9408], ["O", 0.5227, 0.0017, 0.9665], ["Nb", 0.6785, 0.4967, 0.854], ["Nb", 0.1625, 0.6764, 0.9401], ["O", 0.2275, 0.0959, 0.8055], ["Ti", 0.0167, 0.1628, 0.6161], ["O", 0.4919, 0.0591, 0.6963], ["Nb", 0.3675, 0.4287, 0.8613], ["Nb", 0.2704, 0.2595, 0.6742], ["O", 0.4932, 0.494, 0.5919], ["Ti", 0.9834, 0.7124, 0.8738], ["O", 0.1447, 0.2452, 0.766], ["O", 0.8661, 0.6847, 0.5898], ["O", 0.6337, 0.5088, 0.9227], ["O", 0.427, 0.4111, 0.7853], ["O", 0.1075, 0.2926, 0.6865], ["O", 0.1647, 0.9198, 0.6358], ["O", 0.8436, 0.1993, 0.5925], ["O", 0.6812, 0.3373, 0.5914], ["O", 0.0058, 0.3576, 0.6358], ["O", 0.1358, 0.0162, 0.9231], ["Ti", 0.8265, 0.4172, 0.7321], ["O", 0.3366, 0.8159, 0.9238], ["O", 0.0397, 0.7305, 0.9157], ["O", 0.2577, 0.4488, 0.8874], ["O", 0.8654, 0.533, 0.6324], ["O", 0.004, 0.3438, 0.8063], ["O", 0.4631, 0.9809, 0.591], ["O", 0.7452, 0.25, 0.6496], ["O", 0.9832, 0.3308, 0.8619], ["Ti", 0.296, 0.224, 0.7753], ["O", 0.1965, 0.2197, 0.8554], ["O", 0.8535, 0.2958, 0.9148], ["O", 0.1411, 0.6669, 0.6341], ["O", 0.554, 0.2092, 0.9212], ["O", 0.3334, 0.1565, 0.5915], ["O", 0.0272, 0.5304, 0.9667], ["O", 0.655, 0.316, 0.9667], ["O", 0.1527, 0.3408, 0.5921], ["O", 0.0574, 0.6191, 0.8563], ["O", 0.9245, 0.423, 0.6971], ["Nb", 0.7721, 0.7765, 0.8161], ["O", 0.7688, 0.3798, 0.8372], ["O", 0.6431, 0.8133, 0.9672], ["Ti", 0.4119, 0.5636, 0.7972], ["Ti", 0.4687, 0.5015, 0.629], ["O", 0.7362, 0.3802, 0.771], ["O", 0.6451, 0.9995, 0.9221], ["O", 0.521, 0.697, 0.9236], ["O", 0.8902, 0.6043, 0.744], ["Nb", 0.9895, 0.7438, 0.6214], ["Nb", 0.9596, 0.4434, 0.8327], ["O", 0.3148, 0.6546, 0.5905], ["O", 0.1477, 0.1855, 0.6401], ["O", 0.1187, 0.5302, 0.9159]]}, "structure_after_r2scan": {"lattice_angstrom": [[9.228, 5.328, 0.0], [-9.228, 5.328, 0.0], [0.0, 0.0, 49.127]], "sites_fractional": [["Si", 0.9998, 0.4981, 0.5569], ["Si", 0.1642, 0.8328, 0.5564], ["Si", 0.0008, 0.0042, 0.5578], ["Si", 0.1655, 0.3353, 0.5581], ["Si", 0.3317, 0.6652, 0.5572], ["Si", 0.3325, 0.1655, 0.5575], ["Si", 0.4993, 0.4991, 0.5591], ["Si", 0.6695, 0.8348, 0.5599], ["Si", 0.4936, 0.9951, 0.5579], ["Si", 0.6669, 0.3324, 0.5576], ["Si", 0.8381, 0.6689, 0.5574], ["Si", 0.8337, 0.1703, 0.5588], ["C", 0.1654, 0.6662, 0.5446], ["C", 0.3313, 0.9994, 0.5442], ["C", 0.1682, 0.1696, 0.5453], ["C", 0.3339, 0.4996, 0.5453], ["C", 0.5012, 0.832, 0.5461], ["C", 0.5003, 0.3332, 0.5459], ["C", 0.6677, 0.6669, 0.5466], ["C", 0.8324, 0.002, 0.546], ["C", 0.6638, 0.1639, 0.5459], ["C", 0.8332, 0.4993, 0.5449], ["C", 0.0001, 0.837, 0.5445], ["C", 0.9995, 0.3329, 0.5444], ["Si", 0.1662, 0.6662, 0.5063], ["Si", 0.3329, 1.0, 0.5063], ["Si", 0.167, 0.1673, 0.5068], ["Si", 0.3333, 0.4995, 0.5068], ["Si", 0.5007, 0.833, 0.5071], ["Si", 0.5, 0.3333, 0.5069], ["Si", 0.6667, 0.6668, 0.5073], ["Si", 0.8328, 0.0003, 0.5071], ["Si", 0.6661, 0.1658, 0.507], ["Si", 0.8332, 0.4996, 0.5065], ["Si", 1.0, 0.8344, 0.5064], ["Si", 0.9998, 0.3329, 0.5065], ["C", 0.1667, 0.5, 0.4939], ["C", 0.3333, 0.8333, 0.4939], ["C", 0.1667, 1.0, 0.4939], ["C", 0.3333, 0.3333, 0.4939], ["C", 0.5, 0.6667, 0.4939], ["C", 0.5, 0.1667, 0.4939], ["C", 0.6667, 0.5, 0.4939], ["C", 0.8333, 0.8333, 0.4939], ["C", 0.6667, 1.0, 0.4939], ["C", 0.8333, 0.3333, 0.4939], ["C", 0.0, 0.6667, 0.4939], ["C", 0.0, 0.1667, 0.4939], ["Si", 0.1667, 0.5, 0.4553], ["Si", 0.3333, 0.8333, 0.4553], ["Si", 0.1667, 1.0, 0.4553], ["Si", 0.3333, 0.3333, 0.4553], ["Si", 0.5, 0.6667, 0.4553], ["Si", 0.5, 0.1667, 0.4553], ["Si", 0.6667, 0.5, 0.4553], ["Si", 0.8333, 0.8333, 0.4553], ["Si", 0.6667, 1.0, 0.4553], ["Si", 0.8333, 0.3333, 0.4553], ["Si", 0.0, 0.6667, 0.4553], ["Si", 0.0, 0.1667, 0.4553], ["C", 0.1667, 0.6667, 0.4425], ["C", 0.3333, 0.0, 0.4425], ["C", 0.1667, 0.1667, 0.4425], ["C", 0.3333, 0.5, 0.4425], ["C", 0.5, 0.8333, 0.4425], ["C", 0.5, 0.3333, 0.4425], ["C", 0.6667, 0.6667, 0.4425], ["C", 0.8333, 0.0, 0.4425], ["C", 0.6667, 0.1667, 0.4425], ["C", 0.8333, 0.5, 0.4425], ["C", 0.0, 0.8333, 0.4425], ["C", 0.0, 0.3333, 0.4425], ["Si", 0.1667, 0.6667, 0.4041], ["Si", 0.3333, 0.0, 0.4041], ["Si", 0.1667, 0.1667, 0.4041], ["Si", 0.3333, 0.5, 0.4041], ["Si", 0.5, 0.8333, 0.4041], ["Si", 0.5, 0.3333, 0.4041], ["Si", 0.6667, 0.6667, 0.4041], ["Si", 0.8333, 0.0, 0.4041], ["Si", 0.6667, 0.1667, 0.4041], ["Si", 0.8333, 0.5, 0.4041], ["Si", 0.0, 0.8333, 0.4041], ["Si", 0.0, 0.3333, 0.4041], ["C", 1.0, 0.5, 0.3914], ["C", 0.1667, 0.8333, 0.3914], ["C", 0.0, 0.0, 0.3914], ["C", 0.1667, 0.3333, 0.3914], ["C", 0.3333, 0.6667, 0.3914], ["C", 0.3333, 0.1667, 0.3914], ["C", 0.5, 0.5, 0.3914], ["C", 0.6667, 0.8333, 0.3914], ["C", 0.5, 1.0, 0.3914], ["C", 0.6667, 0.3333, 0.3914], ["C", 0.8333, 0.6667, 0.3914], ["C", 0.8333, 0.1667, 0.3914], ["Si", 1.0, 0.5, 0.3528], ["Si", 0.1667, 0.8333, 0.3528], ["Si", 0.0, 0.0, 0.3528], ["Si", 0.1667, 0.3333, 0.3528], ["Si", 0.3333, 0.6667, 0.3528], ["Si", 0.3333, 0.1667, 0.3528], ["Si", 0.5, 0.5, 0.3528], ["Si", 0.6667, 0.8333, 0.3528], ["Si", 0.5, 1.0, 0.3528], ["Si", 0.6667, 0.3333, 0.3528], ["Si", 0.8333, 0.6667, 0.3528], ["Si", 0.8333, 0.1667, 0.3528], ["C", 0.1667, 0.6667, 0.34], ["C", 0.3333, 0.0, 0.34], ["C", 0.1667, 0.1667, 0.34], ["C", 0.3333, 0.5, 0.34], ["C", 0.5, 0.8333, 0.34], ["C", 0.5, 0.3333, 0.34], ["C", 0.6667, 0.6667, 0.34], ["C", 0.8333, 0.0, 0.34], ["C", 0.6667, 0.1667, 0.34], ["C", 0.8333, 0.5, 0.34], ["C", 0.0, 0.8333, 0.34], ["C", 0.0, 0.3333, 0.34], ["H", 0.1667, 0.6667, 0.3182], ["H", 0.3333, 0.0, 0.3182], ["H", 0.1667, 0.1667, 0.3182], ["H", 0.3333, 0.5, 0.3182], ["H", 0.5, 0.8333, 0.3182], ["H", 0.5, 0.3333, 0.3182], ["H", 0.6667, 0.6667, 0.3182], ["H", 0.8333, 0.0, 0.3182], ["H", 0.6667, 0.1667, 0.3182], ["H", 0.8333, 0.5, 0.3182], ["H", 0.0, 0.8333, 0.3182], ["H", 0.0, 0.3333, 0.3182], ["Si", 0.0031, 0.5013, 0.9996], ["Si", 0.1621, 0.8295, 0.9995], ["Si", 0.0021, 0.9999, 0.0004], ["Si", 0.1656, 0.3293, 0.9994], ["Si", 0.3317, 0.6678, 0.0002], ["Si", 0.334, 0.1683, 0.0002], ["Si", 0.503, 0.4994, 0.0003], ["Si", 0.6628, 0.8296, 0.0002], ["Si", 0.5031, 0.9994, 0.9995], ["Si", 0.6656, 0.3299, 0.0002], ["Si", 0.8325, 0.6695, 0.9999], ["Si", 0.8324, 0.1677, 0.0002], ["C", 0.1665, 0.6672, 0.0132], ["C", 0.3327, 0.9984, 0.011], ["C", 0.1671, 0.1656, 0.0133], ["C", 0.3334, 0.4996, 0.0114], ["C", 0.4988, 0.8324, 0.0131], ["C", 0.5008, 0.3326, 0.0131], ["C", 0.6664, 0.6663, 0.0133], ["C", 0.8329, 0.999, 0.0116], ["C", 0.6662, 0.1657, 0.0134], ["C", 0.8335, 0.5003, 0.0113], ["C", 0.9996, 0.8329, 0.0131], ["C", 0.0009, 0.3335, 0.0123], ["Si", 0.1666, 0.6669, 0.0513], ["Si", 0.333, 0.9994, 0.0506], ["Si", 0.1667, 0.1664, 0.0514], ["Si", 0.3332, 0.4999, 0.0507], ["Si", 0.4996, 0.8331, 0.0513], ["Si", 0.5001, 0.3331, 0.0513], ["Si", 0.6666, 0.6665, 0.0514], ["Si", 0.8332, 0.9997, 0.0508], ["Si", 0.6663, 0.1663, 0.0514], ["Si", 0.8333, 0.5, 0.0507], ["Si", 1.0, 0.8332, 0.0513], ["Si", 0.0002, 0.3334, 0.0509], ["C", 0.1667, 0.5, 0.064], ["C", 0.3333, 0.8333, 0.064], ["C", 0.1667, 1.0, 0.064], ["C", 0.3333, 0.3333, 0.064], ["C", 0.5, 0.6667, 0.064], ["C", 0.5, 0.1667, 0.064], ["C", 0.6667, 0.5, 0.064], ["C", 0.8333, 0.8333, 0.064], ["C", 0.6667, 1.0, 0.064], ["C", 0.8333, 0.3333, 0.064], ["C", 0.0, 0.6667, 0.064], ["C", 0.0, 0.1667, 0.064], ["Si", 0.1667, 0.5, 0.1025], ["Si", 0.3333, 0.8333, 0.1025], ["Si", 0.1667, 1.0, 0.1025], ["Si", 0.3333, 0.3333, 0.1025], ["Si", 0.5, 0.6667, 0.1025], ["Si", 0.5, 0.1667, 0.1025], ["Si", 0.6667, 0.5, 0.1025], ["Si", 0.8333, 0.8333, 0.1025], ["Si", 0.6667, 1.0, 0.1025], ["Si", 0.8333, 0.3333, 0.1025], ["Si", 0.0, 0.6667, 0.1025], ["Si", 0.0, 0.1667, 0.1025], ["C", 0.1667, 0.6667, 0.1153], ["C", 0.3333, 0.0, 0.1153], ["C", 0.1667, 0.1667, 0.1153], ["C", 0.3333, 0.5, 0.1153], ["C", 0.5, 0.8333, 0.1153], ["C", 0.5, 0.3333, 0.1153], ["C", 0.6667, 0.6667, 0.1153], ["C", 0.8333, 0.0, 0.1153], ["C", 0.6667, 0.1667, 0.1153], ["C", 0.8333, 0.5, 0.1153], ["C", 0.0, 0.8333, 0.1153], ["C", 0.0, 0.3333, 0.1153], ["Si", 0.1667, 0.6667, 0.1538], ["Si", 0.3333, 0.0, 0.1538], ["Si", 0.1667, 0.1667, 0.1538], ["Si", 0.3333, 0.5, 0.1538], ["Si", 0.5, 0.8333, 0.1538], ["Si", 0.5, 0.3333, 0.1538], ["Si", 0.6667, 0.6667, 0.1538], ["Si", 0.8333, 0.0, 0.1538], ["Si", 0.6667, 0.1667, 0.1538], ["Si", 0.8333, 0.5, 0.1538], ["Si", 0.0, 0.8333, 0.1538], ["Si", 0.0, 0.3333, 0.1538], ["C", 1.0, 0.5, 0.1665], ["C", 0.1667, 0.8333, 0.1665], ["C", 0.0, 0.0, 0.1665], ["C", 0.1667, 0.3333, 0.1665], ["C", 0.3333, 0.6667, 0.1665], ["C", 0.3333, 0.1667, 0.1665], ["C", 0.5, 0.5, 0.1665], ["C", 0.6667, 0.8333, 0.1665], ["C", 0.5, 1.0, 0.1665], ["C", 0.6667, 0.3333, 0.1665], ["C", 0.8333, 0.6667, 0.1665], ["C", 0.8333, 0.1667, 0.1665], ["Si", 1.0, 0.5, 0.205], ["Si", 0.1667, 0.8333, 0.205], ["Si", 0.0, 0.0, 0.205], ["Si", 0.1667, 0.3333, 0.205], ["Si", 0.3333, 0.6667, 0.205], ["Si", 0.3333, 0.1667, 0.205], ["Si", 0.5, 0.5, 0.205], ["Si", 0.6667, 0.8333, 0.205], ["Si", 0.5, 1.0, 0.205], ["Si", 0.6667, 0.3333, 0.205], ["Si", 0.8333, 0.6667, 0.205], ["Si", 0.8333, 0.1667, 0.205], ["C", 0.1667, 0.6667, 0.2178], ["C", 0.3333, 0.0, 0.2178], ["C", 0.1667, 0.1667, 0.2178], ["C", 0.3333, 0.5, 0.2178], ["C", 0.5, 0.8333, 0.2178], ["C", 0.5, 0.3333, 0.2178], ["C", 0.6667, 0.6667, 0.2178], ["C", 0.8333, 0.0, 0.2178], ["C", 0.6667, 0.1667, 0.2178], ["C", 0.8333, 0.5, 0.2178], ["C", 0.0, 0.8333, 0.2178], ["C", 0.0, 0.3333, 0.2178], ["H", 0.1667, 0.6667, 0.2396], ["H", 0.3333, 0.0, 0.2396], ["H", 0.1667, 0.1667, 0.2396], ["H", 0.3333, 0.5, 0.2396], ["H", 0.5, 0.8333, 0.2396], ["H", 0.5, 0.3333, 0.2396], ["H", 0.6667, 0.6667, 0.2396], ["H", 0.8333, 0.0, 0.2396], ["H", 0.6667, 0.1667, 0.2396], ["H", 0.8333, 0.5, 0.2396], ["H", 0.0, 0.8333, 0.2396], ["H", 0.0, 0.3333, 0.2396], ["O", 0.8875, 0.9011, 0.8266], ["O", 0.5555, 0.6578, 0.802], ["O", 0.5825, 0.8838, 0.6489], ["O", 0.0831, 0.8449, 0.8599], ["Ti", 0.6544, 0.6689, 0.9406], ["O", 0.8253, 0.8034, 0.9212], ["Nb", 0.1836, 0.5316, 0.6177], ["Ti", 0.4239, 0.1599, 0.7122], ["O", 0.6811, 0.8412, 0.5936], ["O", 0.1618, 0.8346, 0.5899], ["O", 0.9362, 0.2971, 0.7469], ["Nb", 0.8244, 0.3495, 0.6167], ["O", 0.3167, 0.5147, 0.6397], ["O", 0.006, 0.023, 0.591], ["O", 0.5395, 0.5269, 0.8562], ["O", 0.4689, 0.0811, 0.6405], ["Nb", 0.5905, 0.0412, 0.6657], ["O", 0.7811, 0.4761, 0.883], ["O", 0.6709, 0.4813, 0.8123], ["Ti", 0.7286, 0.8542, 0.6298], ["O", 0.0205, 0.0011, 0.9668], ["Nb", 0.9935, 0.8396, 0.9386], ["O", 0.3929, 0.3126, 0.7059], ["O", 0.4684, 0.2717, 0.8612], ["O", 0.8329, 0.7035, 0.7849], ["O", 0.2928, 0.4197, 0.8264], ["Nb", 0.5072, 0.332, 0.9393], ["O", 0.0408, 0.1832, 0.9171], ["O", 0.8673, 0.0503, 0.6385], ["O", 0.8222, 0.1738, 0.9671], ["Nb", 0.6975, 0.1697, 0.9384], ["O", 0.3256, 0.6829, 0.9666], ["O", 0.2674, 0.0766, 0.6833], ["O", 0.8325, 0.6926, 0.9666], ["Ti", 0.058, 0.3015, 0.7714], ["O", 0.8894, 0.8074, 0.6361], ["O", 0.2363, 0.4727, 0.774], ["O", 0.4412, 0.3486, 0.6512], ["O", 0.1374, 0.8099, 0.9656], ["Nb", 0.928, 0.2548, 0.6741], ["O", 0.0009, 0.4914, 0.5907], ["O", 0.3356, 0.2928, 0.9216], ["O", 0.3383, 0.1855, 0.9667], ["O", 0.6209, 0.6624, 0.6415], ["O", 0.6264, 0.2693, 0.7175], ["Nb", 0.0859, 0.9801, 0.8361], ["Nb", 0.8097, 0.4933, 0.7817], ["O", 0.822, 0.6496, 0.848], ["Nb", 0.3302, 0.0078, 0.6136], ["O", 0.333, 0.0926, 0.7452], ["Nb", 0.0339, 0.3261, 0.8987], ["Ti", 0.4964, 0.8338, 0.9406], ["O", 0.9635, 0.5157, 0.8028], ["O", 0.7672, 0.0918, 0.6879], ["O", 0.5235, 0.4985, 0.967], ["O", 0.163, 0.3077, 0.9665], ["Ti", 0.1728, 0.1768, 0.9424], ["O", 0.5215, 0.9983, 0.9662], ["Nb", 0.6552, 0.426, 0.8536], ["Nb", 0.1594, 0.6576, 0.9397], ["O", 0.1951, 0.0161, 0.8041], ["Ti", 0.0237, 0.1625, 0.6156], ["O", 0.4703, 0.0154, 0.694], ["Nb", 0.3427, 0.3645, 0.8591], ["Nb", 0.2702, 0.2402, 0.6734], ["O", 0.4925, 0.4909, 0.5922], ["Ti", 0.9589, 0.649, 0.8738], ["O", 0.1075, 0.1617, 0.7653], ["O", 0.8674, 0.6783, 0.5899], ["O", 0.6314, 0.5047, 0.9222], ["O", 0.3971, 0.3275, 0.7835], ["O", 0.0982, 0.2566, 0.685], ["O", 0.1682, 0.9091, 0.6359], ["O", 0.8449, 0.1936, 0.5922], ["O", 0.683, 0.3333, 0.5914], ["O", 0.0091, 0.3463, 0.6353], ["O", 0.1374, 0.0027, 0.923], ["Ti", 0.8079, 0.3555, 0.731], ["O", 0.3309, 0.8068, 0.9238], ["O", 0.0252, 0.7001, 0.9159], ["O", 0.2405, 0.4039, 0.8835], ["O", 0.866, 0.5231, 0.6325], ["O", 0.977, 0.272, 0.806], ["O", 0.4626, 0.9781, 0.5907], ["O", 0.7451, 0.2333, 0.6487], ["O", 0.9639, 0.2733, 0.863], ["Ti", 0.2614, 0.1427, 0.7737], ["O", 0.1744, 0.1564, 0.8529], ["O", 0.852, 0.2887, 0.9152], ["O", 0.1407, 0.656, 0.6339], ["O", 0.553, 0.2059, 0.9213], ["O", 0.3313, 0.1534, 0.5913], ["O", 0.0254, 0.5188, 0.9665], ["O", 0.6531, 0.3118, 0.9666], ["O", 0.1545, 0.3397, 0.5916], ["O", 0.0322, 0.5522, 0.8572], ["O", 0.9169, 0.3845, 0.6965], ["Nb", 0.7404, 0.7015, 0.8154], ["O", 0.7458, 0.3102, 0.8368], ["O", 0.6411, 0.8094, 0.967], ["Ti", 0.3831, 0.4837, 0.7938], ["Ti", 0.4761, 0.4999, 0.6294], ["O", 0.717, 0.3092, 0.7702], ["O", 0.6415, 0.9941, 0.922], ["O", 0.5207, 0.6938, 0.9235], ["O", 0.869, 0.5373, 0.7444], ["Nb", 0.9933, 0.7347, 0.6212], ["Nb", 0.937, 0.3739, 0.8328], ["O", 0.314, 0.6514, 0.5903], ["O", 0.1633, 0.1834, 0.6376], ["O", 0.1306, 0.5136, 0.9156]]}, "definitions": "The barrier for holes is the channel's valence edge less the insulator's, and that for electrons is the insulator's conduction edge less the channel's. By our own rule, the glass's valence edge passes over one filled level for every 20 anions, which in oxides usually puts it 0.2 to 0.7 eV under the highest, and with nitrogen can put it further. Its conduction edge passes over up to as many empty levels that are spread over fewer than ten atoms.", "run_times": ["r²SCAN and HSE06 on the channel's crystal (8 atoms): 8 s on 16 vCPUs (Intel Xeon).", "melt, quench and vibrations of the glass with PET-MAD, 6 runs (99 atoms): 2,162 to 2,311 s each on 4 vCPUs (AMD EPYC).", "r²SCAN relaxation of the glass in the DFT code, 6 runs (99 atoms): 244 to 879 s each on 16 vCPUs (Intel Xeon).", "levels of the glass in the DFT code, once with HSE06 and twice with dielectric-dependent PBE0, 6 runs (99 atoms): 373 to 665 s each on 16 vCPUs (Intel Xeon).", "melt and quench of the insulator on the channel with PET-MAD, 10 runs (279 atoms): 1,101 to 1,541 s each on 16 vCPUs (AMD EPYC).", "r²SCAN relaxation of the stack in the DFT code, 10 runs (375 atoms): 203 to 591 s each on 16 vCPUs (Intel Xeon)."]}